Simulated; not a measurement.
{"formula": "Be2SiO4", "space_group": "R-3", "property": "relaxed structure and ground state", "method": {"name": "B3LYP", "program": "dft", "in_general": "The crystal is relaxed with density functional theory in a plane-wave PAW code, using B3LYP, a hybrid functional that was fitted to molecules, with a fifth of exact exchange, with spin. DFT starts from a learned potential's guess (PET-MAD or PET-OMat) where that lies near the starting structure, and from the starting structure too where the guess goes far. A few collinear magnetic orders are tried wherever a moment survives, and the relaxation keeps the starting symmetry unless such an order lowers it. All this is at 0 K, for perfectly ordered crystals, without zero-point energy, spin–orbit coupling, a Hubbard U or long-range dispersion forces. Here r²SCAN relaxes each crystal first and searches its magnetic orders. B3LYP then relaxes it again on a coarser k-mesh, and its energy is corrected to the usual mesh by the change that r²SCAN shows between the two. In HSE06, where we tested it, that leaves an error of about 2 meV per atom in an insulator, and up to 20 in a metal. Where both functionals give a crystal no moments and a gap of over 0.15 eV, and r²SCAN shows that the coarser mesh displaces its structure, that is corrected in the same way."}, "structure": {"cell": {"a": 12.512, "c": 8.281}, "sites": [["Be", "18f", 0.0148, 0.2094, 0.4156], ["Be", "18f", 0.0165, 0.211, 0.0844], ["Si", "18f", 0.0151, 0.2108, 0.75], ["O", "18f", -0.0003, 0.6667, 0.5834], ["O", "18f", 0.0857, 0.2082, 0.5851], ["O", "18f", 0.0873, 0.209, 0.2497], ["O", "18f", 0.0866, 0.2093, 0.9149]], "relaxed_in": "B3LYP", "starting_structure": "a measured one from the Crystallography Open Database", "before_relaxation": {"space_group": "R-3", "cell": {"a": 12.472, "c": 8.251}, "sites": [["Be", "18f", 0.0159, 0.2102, 0.4156], ["Be", "18f", 0.0178, 0.2119, 0.0846], ["Si", "18f", 0.016, 0.2116, 0.7499], ["O", "18f", 0.0001, 0.6672, 0.5834], ["O", "18f", 0.0866, 0.2089, 0.5849], ["O", "18f", 0.0885, 0.2097, 0.2497], ["O", "18f", 0.0878, 0.2101, 0.915]]}}, "values": {"volume_Å3_per_atom": 8.91, "density_g_per_cm3": 2.93, "formation_energy_eV_per_atom": -3.069, "band_gap_eV": 8.2, "least_direct_gap_eV": 8.25, "magnetic_order": "none"}, "measured": ["Measured at an unlisted temperature: a = 12.472 Å and c = 8.251 Å (Downs and Gibbs, American Mineralogist 72, 769, 1987; COD 9001088). The relaxed volume is 1.0% larger. In the measured cell, the relaxed fractional coordinates put every atom within 0.02 Å of its measured place."], "notes_on_the_results": {"notes": ["Relaxed Be₂SiO₄: space group R-3, 42 atoms in the primitive cell, 8.91 Å³ per atom, 2.93 g/cm³", "Neighbours: Be1 and Be2 have 4 O at 1.64 to 1.66 Å [BeO₄ tetrahedron, angles 108 to 114°]. Si has 4 O (1 at 1.63 and 3 at 1.64 Å) [SiO₄ tetrahedron]. O1, O2, O3 and O4 have 1 Si at 1.63 to 1.64 Å and 2 Be at 1.64 to 1.66 Å. The shortest Be–Be distance is 2.74 Å, Be–Si 2.77 Å and Si–Si 3.75 Å.", "Formation energy: −3.069 eV per atom, from hcp Be (space group P6_3/mmc), Si (space group Fd-3m) and O₂ molecules.", "Magnetism: no moments.", "r²SCAN had relaxed the crystal to 8.80 Å³ per atom.", "Band gap (B3LYP): 8.20 eV, indirect, from a point near k = (0, 0, 0.39) to Γ. At their nearest, the two edges' k-points lie 0.29 Å⁻¹ apart. The least direct gap is 8.25 eV, at Γ. On this structure r²SCAN's gap is 6.62 eV, and its least direct gap is 6.67 eV. Here k is in the reciprocal axes of the conventional cell."]}, "run_times": {"this_calculation": ["The learned potential PET-MAD, first guess at the structure, which DFT may not use (42 atoms): 22 s on 4 vCPUs (AMD EPYC).", "r²SCAN single point, 3 runs (42 atoms): from 6 s to 7 s (both of those: 5×5×5 k-mesh) on 16 vCPUs (AMD EPYC), summing to 20 s.", "r²SCAN single point (42 atoms, 2×2×2 k-mesh): 4 s on 4 vCPUs (AMD EPYC).", "r²SCAN relaxation (42 atoms, 3×3×3 k-mesh, 4 steps): 7 s on 16 vCPUs (Intel Xeon).", "B3LYP relaxation (42 atoms, 2×2×2 k-mesh, 5 steps): 20 s on 16 vCPUs (AMD EPYC).", "r²SCAN single point with band energies, 3 runs (42 atoms, 3×3×3 k-mesh): from 6 s (bands at 7 k-points) to 10 s (bands at 51 k-points) on 16 vCPUs, summing to 24 s.", "B3LYP single point with band energies (42 atoms, 3×3×3 k-mesh, bands at 1 k-point): 23 s on 16 vCPUs (AMD EPYC).", "Together these used 27 vCPU-minutes."]}}